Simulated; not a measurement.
{"formula": "Rb5PdAuO2", "space_group": "P4/mmm", "property": "orbital make-up of the electronic states", "method": {"name": "r²SCAN+rVV10, with Löwdin's projections of the states", "program": "our DFT code", "known_error": "In our tests on 61 crystals, our DFT code and VASP agreed within 0.05 eV on a centre and 1 point on a share nine times in ten, but another choice of orbitals often changes a share by 10 to 60% of itself, and typically moves a centre by 0.1 eV, or by 0.3 for an early metal's d and 0.7 for a metal's p."}, "notes": ["Our DFT code projects the states on free atoms' orbitals, made orthogonal by Löwdin's method, and our own script averages over energy, so counts and shares are approximate.", "A shell's centre is the mean energy of the middle 80% of its filled states, over all its element's atoms, and its marks are the means around their 10% and 90% points. Its count includes its share of the bonds, so a formally empty shell has one too.", "What a shell has below the lowest energy that is counted, as in the 2s bands of N, O and F, is left out, so its count can be short.", "Energies are from the Fermi level, and states are counted down to −12 eV, or −17 for Rb 4p. A shell may have gaps between its marks, so its centre is a mean and needn't be a level. Weight in a distant band can pull a mark far out, and the centre too.", "Densities of states are of both spins, and are converged to about 5%, except beside narrow peaks and in dips. Those at the Fermi level are averaged over about 0.1 eV, so beside a steep edge they take in its tail.", "The empty d shell of Rb isn't projected on, though those of Ca, Sr and Ba are. So the other atoms' figures take in part of that weight, and can read up to about a fifth higher than they would beside one of those three.", "The rest of the states lies in shells that aren't named, such as most elements' outer s, or in no orbital, as between the atoms. Most metals' empty p shells aren't projected on, so their neighbours' counts and shares take in part of that weight.", "These states are calculated without spin–orbit coupling, which would split Au 5d and Rb 4p."], "structure": {"cell": {"a": 5.512, "c": 9.385}, "sites": [["Rb", "1a", 0, 0, 0], ["Rb", "4i", 0, 0.5, 0.2861], ["Pd", "1b", 0, 0, 0.5], ["Au", "1c", 0.5, 0.5, 0], ["O", "2g", 0, 0, 0.2821]], "relaxed_in": "r²SCAN+rVV10", "starting_structure": "a calculated one from the Alexandria database"}, "values": {"filled_shells": {"Rb 4p": {"electrons_per_atom": 5.9, "centre_eV": -12.27, "lower_mark_eV": -12.7, "upper_mark_eV": -11.8}, "Pd 4d": {"electrons_per_atom": 9.2, "centre_eV": -1.67, "lower_mark_eV": -3.4, "upper_mark_eV": -0.1}, "Au 5d": {"electrons_per_atom": 9.9, "centre_eV": -4.33, "lower_mark_eV": -4.4, "upper_mark_eV": -4.3}, "O 2p": {"electrons_per_atom": 5.3, "centre_eV": -2.11, "lower_mark_eV": -3.7, "upper_mark_eV": -0.2}}, "states_at_the_fermi_level_per_eV_per_atom": null, "mean_states_per_eV_per_atom_in_ranges_from_the_fermi_level": {"−1.5 to 0 eV": 0.46, "−0.3 to 0 eV": 1.48, "0 to 0.3 eV": 0.25, "0 to 1.5 eV": 0.41}, "shares_at_the_fermi_level_percent": {"O 2p": 45, "Pd 4d": 42, "the rest": 13}, "states_at_the_fermi_level_per_eV_per_atom_of_its_element": null}, "ground_state": {"method": "r²SCAN+rVV10", "program": "our DFT code", "energy_above_hull_meV_per_atom": 57, "magnetic_order": "none"}, "notes_on_the_results": {"notes": ["No value is given for the states at the Fermi level, since the states vary too steeply with energy there for an average to describe them.", "Within 1.5 eV of the Fermi level the density of states, per eV and atom and averaged over about 0.1 eV, is highest (1.79) at −0.15 eV. It stays above half of that from −0.23 to −0.03 eV. Unaveraged, it is under 0.002, as in a gap or a very light band, from about −1.00 to −0.25 eV."]}, "run_times": {"this_property": ["Our DFT code, r²SCAN+rVV10 single point with density of states (9 atoms, 196 k-points, 1,008-point k-mesh for the density of states): 35 s on 16 vCPUs (Intel Xeon)."]}}